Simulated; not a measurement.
{"film": "amorphous In–Ga–Zn oxide (In:Ga:Zn = 1:1:2)", "defect": "an oxygen vacancy", "method": "Plane-wave PAW DFT in VASP 6.6.1, with the potentials In_d, Ga_d_GW, Zn, O and H, at 450 eV, in a periodic amorphous cell of about 72 metal atoms, made self-consistent at the one k-point (¼, ¼, ¼). Each run begins with a rough one in PBEsol, which in a charged cell gives a BRMIX warning, as it starts from neutral atoms. Every run is a single point at a structure that r²SCAN relaxed in our DFT code, in a cell that a learned potential had quenched. A defect's structure is a minimum from a search about one site. It needn't be the lowest there, nor its charge the stable one. The cell has one defect for about 100 O, and a uniform background cancels any charge. Its O are matched to the perfect film's by the least movement, which also names any vacant site, and a distance from the defect is from the nearest of that site and its H. r²SCAN and LAK are meta-GGAs, and HSE06 is a screened hybrid. A quadrupole coupling, as NMR sees it, is C_Q = eQV_zz/h, where V_zz is the largest principal value in size of the electric field gradient at the nucleus, with the atoms at rest and no spin. η is that tensor's asymmetry, from 0 to 1, and near 1 the sign of C_Q means little. Q is 2.85783 for ²H, −25.58 for ¹⁷O, 772 for ¹¹⁵In, 107 for ⁷¹Ga and 122 for ⁶⁷Zn, in mb (Pyykkö, Mol. Phys. 116, 1328, 2018), the last good to 8%. The cores are frozen, so their polarisation is left out. The atoms described are any H, any hydroxyl's O, the nearest metal to any H on metal and, where electrons are trapped, the nearby metal or pair of metals whose spheres gain most s electrons in r²SCAN. Beside an H, those must also match the metals that hold the electrons in our DFT code. If that leaves no O or no metal, the most changed one is added, which is that within 4 Å whose 1s level the defect moves most, up or down. In, Ga and Zn count as bonded to O within 2.65, 2.35 and 2.5 Å, and to H within 2.45, 2.2 and 2.25, and H to O within 1.3.", "film's_making": "The film is modelled by 8 cubic, periodic and stoichiometric cells of 162 atoms, with no surface and no hydrogen of their own. A learned potential cooled each from a melt, at 30 K/ps from 1,900 to 700 K, at no pressure. Most compositions were cooled more slowly, but those like this one then tend to crystallise. r²SCAN relaxed the cells to zero pressure, though a cube keeps a shear stress of about 1 GPa, and aged them: it put a vacancy (neutral, and +2) or a proton at each O, or a hydride beside each metal atom, relaxed, undid that and relaxed again, and kept any form that was over 0.04 eV lower with no O–O or metal–metal bond. A wider search can still find lower ones. A sputtered or ALD film isn't made so, and its structure may differ.", "known_errors": "Against PySCF's r²SCAN with all electrons in 11 small molecules, the gradients at In, Ga and Zn were on average 10 to 12% too small with the usual potentials, and 2 to 4% with semicore ones, which free the next s and p shells. With either they were about 4% too small at O, and 3% too large at H. In four cells of amorphous InGaZnO₄, semicore potentials raised In's by 10%, Ga's by 9% and Zn's by 4%. No value here is corrected for that. In five defects' cells with the usual potentials, a cutoff of 600 eV or four k-points moved an element's in r²SCAN by under 1% on average. No larger cell was tried, and no second code has repeated a film.", "lab_check": "Against seven measured couplings of Zn, Ga and O in crystalline oxides and hydroxides, r²SCAN's median miss was 20%, which misses our bar of 15%, LAK's 20% and HSE06's 18%. r²SCAN's were 20 to 26% too small at three Ga, 43% at the one Zn, and up to 17% too large at three O. With semicore potentials, which we tried afterwards, its median miss was 18%. We found none at In or H, or in a film.", "series": "Quadrupole couplings: oxygen vacancies in amorphous In–Ga–Zn oxide (In:Ga:Zn = 1:1:2)", "cell": {"name": "cell 7, site 139", "atoms_with_no_defect": "In18 Ga18 Zn36 O90", "side_Å": 12.91, "film's_density_g/cm³": 5.67}, "charge": "0", "metals_about_the_vacant_site_in_the_perfect_film": "GaZn3", "atoms_within_4_Å_of_the_defect_or_described_below,_by_their_numbers_in_this_cell,_xyz_in_Å": "the vacant site: 0.00 0.00 0.00; Ga 34: -0.34 -1.15 0.77; Zn 54: 1.54 -0.03 -0.77; Zn 65: -1.27 0.30 -1.12; Zn 69: -0.22 1.65 1.53; O 78: -1.21 2.13 -0.14; O 98: 0.91 -1.51 2.09; O 95: -2.09 -1.03 1.56; O 110: -0.32 -2.89 0.01; O 113: 1.59 1.71 -1.86; O 114: -2.68 -1.08 -1.20; O 94: 1.83 -1.66 -1.93; O 126: 1.18 2.75 0.94; O 144: 3.12 0.08 0.38; O 119: -0.64 0.74 3.15; Zn 40: 0.47 3.17 -0.83; O 117: -1.43 1.09 -2.85; Zn 64: 0.35 -2.99 -1.81; Zn 56: 0.39 1.30 -3.44; Ga 20: -3.21 -1.89 0.38; Zn 60: 0.50 -0.87 3.83; Ga 26: -2.97 2.64 0.14", "nuclei": [{"nucleus": "¹⁷O of atom 78", "is": "the most changed O within 4 Å", "neighbours_(and_how_many_O_each_metal_has)": "Ga at 1.85 Å (4 O), Zn at 1.99 Å (3 O), Zn at 2.07 Å (3 O), Zn at 2.10 Å (4 O)", "from_the_defect_Å": 2.45, "in_the_perfect_film": "Ga at 1.82 Å (4 O), Zn at 2.06 Å (4 O), Zn at 2.06 Å (4 O), Zn at 2.07 Å (4 O)", "moved_from_there_Å": 0.22, "in_the_perfect_film_in_r²SCAN": {"C_Q_MHz": -2.51, "η": 0.25}, "C_Q_MHz": {"r²SCAN": -2.01, "LAK": -1.85, "HSE06": -2.18}, "η": {"r²SCAN": 0.25, "LAK": 0.27, "HSE06": 0.24}}, {"nucleus": "⁷¹Ga of atom 34", "is": "a metal with a share of the trapped electrons", "neighbours": "O at 1.85, 1.90 and 1.92 Å; nearest metal Zn at 2.57 Å", "from_the_defect_Å": 1.43, "in_the_perfect_film": "O at 1.82, 1.83, 1.85 and 1.86 Å; nearest metal In at 2.91 Å", "moved_from_there_Å": 0.41, "s_electrons_gained_in_r²SCAN": 0.07, "in_the_perfect_film_in_r²SCAN": {"C_Q_MHz": -9.9, "η": 0.68}, "C_Q_MHz": {"r²SCAN": -15.2, "LAK": -16.1, "HSE06": -16.0}, "η": {"r²SCAN": 0.52, "LAK": 0.52, "HSE06": 0.52}}], "other_atoms_within_4_Å": {"columns": "the atom (and its neighbours), its distance from the defect in Å, C_Q in MHz in the perfect film in r²SCAN, the same here in r²SCAN, LAK and HSE06, and η here in r²SCAN", "rows": ["Zn 54 (3 O, was 4 O) 1.72 -9.7 10.0 9.7 9.9 0.84", "Zn 65 (3 O, was 4 O) 1.72 30.9 25.5 26.0 26.2 0.32", "Zn 69 (3 O, was 4 O) 2.26 21.6 44.1 44.6 44.7 0.56", "O 98 (InGaZn) 2.73 4.42 4.38 4.07 4.56 0.36", "O 95 (InGa2) 2.80 5.92 5.78 5.39 6.03 0.40", "O 110 (In2GaZn) 2.91 2.68 2.43 2.25 2.51 0.65", "O 113 (GaZn3) 2.98 -2.21 -2.44 -2.33 -2.59 0.54", "O 114 (InGaZn) 3.13 3.98 4.12 3.72 4.29 0.16", "O 94 (In2Zn2) 3.13 1.77 1.74 1.60 1.83 0.64", "O 126 (GaZn2) 3.14 4.83 4.58 4.20 4.79 0.30", "O 144 (GaZn2) 3.14 5.19 5.57 5.16 5.75 0.10", "O 119 (InGaZn2) 3.30 2.70 2.92 2.79 2.97 0.68", "Zn 40 (4 O) 3.31 -22.3 -22.4 -22.7 -23.3 0.44", "O 117 (Zn3, was InZn3) 3.37 1.77 1.90 -1.67 2.07 0.97", "Zn 64 (4 O) 3.51 19.2 19.4 19.8 19.8 0.76", "Zn 56 (4 O) 3.70 10.1 11.0 11.1 11.3 0.95", "Ga 20 (4 O) 3.74 20.7 22.1 21.9 22.8 0.58", "Zn 60 (4 O) 3.96 -20.7 -21.2 -21.4 -21.9 0.58", "Ga 26 (4 O) 3.97 13.7 12.7 12.8 13.5 0.94"]}, "run_times": ["r²SCAN ground state, with core levels and field gradients, in VASP, 2 runs (161 to 162 atoms): 710 to 942 s each on 16 vCPUs (AMD EPYC).", "LAK ground state, with core levels and field gradients, in VASP (161 atoms): 1,082 s on 16 vCPUs (AMD EPYC).", "HSE06 ground state, with core levels and field gradients, in VASP (161 atoms): 2,338 s on 16 vCPUs (Intel Xeon)."]}